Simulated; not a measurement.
{"formula": "Ge7Si9", "space_group": "P1", "property": "Bader charges", "method": {"name": "r²SCAN, with Bader's analysis of the density", "program": "our DFT code", "known_error": "In our tests on over 100 crystals, our DFT code's and VASP's mean charges of an element differed by 0.01 e in the median, and by about 0.3 e at most, in perchlorates, where our DFT code's match a calculation with all the electrons."}, "notes": ["Sites are numbered by element in the order of the structure's list, and are given only where an element's atoms differ by 0.05 e or more.", "A Bader charge is not an oxidation state: in a salt it's usually smaller, and in an alloy it also counts how the atoms share the space.", "Our own script averages the atoms' charges, and gives any maximum of the density on a bond between two like atoms of a non-metal or metalloid to those atoms."], "structure": {"cell": {"a": 6.778, "b": 10.355, "c": 10.355, "alpha": 98.25, "beta": 102.58, "gamma": 102.58}, "sites": [["Ge", "1a", 0, 0, 0], ["Ge", "1a", 0.001, 0.6252, 0.8746], ["Ge", "1a", 0.0016, 0.3761, 0.1308], ["Ge", "1a", 0.1276, 0.186, 0.196], ["Ge", "1a", 0.1288, 0.4345, 0.9384], ["Ge", "1a", 0.1283, 0.8117, 0.0702], ["Ge", "1a", 0.1336, 0.5676, 0.3219], ["Ge", "1a", 0.5026, 0.1238, 0.88], ["Ge", "1a", 0.51, 0.2495, 0.2564], ["Ge", "1a", 0.5113, 0.5021, 0.0062], ["Ge", "1a", 0.5116, 0.8758, 0.1322], ["Ge", "1a", 0.6315, 0.19, 0.689], ["Ge", "1a", 0.6331, 0.8154, 0.5682], ["Ge", "1a", 0.635, 0.4425, 0.4465], ["Si", "1a", 0.0038, 0.7543, 0.26], ["Si", "1a", 0.0054, 0.1255, 0.3854], ["Si", "1a", 0.0078, 0.2476, 0.7504], ["Si", "1a", 0.0113, 0.502, 0.5099], ["Si", "1a", 0.0109, 0.8763, 0.6291], ["Si", "1a", 0.1274, 0.062, 0.8124], ["Si", "1a", 0.1317, 0.9403, 0.444], ["Si", "1a", 0.132, 0.3141, 0.5678], ["Si", "1a", 0.1339, 0.6906, 0.6904], ["Si", "1a", 0.502, 0.3783, 0.6312], ["Si", "1a", 0.5024, 0.0011, 0.5021], ["Si", "1a", 0.5032, 0.7501, 0.7552], ["Si", "1a", 0.5092, 0.6283, 0.3797], ["Si", "1a", 0.6256, 0.5641, 0.8143], ["Si", "1a", 0.6259, 0.9345, 0.9397], ["Si", "1a", 0.6287, 0.3118, 0.0672], ["Si", "1a", 0.6354, 0.6885, 0.1965], ["Si", "1a", 0.6358, 0.0628, 0.3214]], "relaxed_in": "r²SCAN", "starting_structure": "a calculated one from the Open Quantum Materials Database"}, "values": {"mean_charges_e": {"Ge": -0.21, "Si": 0.16}, "charges_of_unlike_sites_e": {"Ge1": -0.19, "Ge2": -0.19, "Ge3": -0.1, "Ge4": -0.09, "Ge5": -0.09, "Ge6": -0.09, "Ge7": -0.27, "Ge8": -0.27, "Ge9": -0.19, "Ge10": -0.27, "Ge11": -0.28, "Ge12": -0.27, "Ge13": -0.35, "Ge14": -0.27, "Si1": 0.17, "Si2": 0.09, "Si3": 0.17, "Si4": 0.17, "Si5": 0.08, "Si6": 0.18, "Si7": 0.03, "Si8": 0.03, "Si9": 0.1, "Si10": 0.17, "Si11": 0.17, "Si12": 0.1, "Si13": 0.27, "Si14": 0.18, "Si15": 0.27, "Si16": 0.37, "Si17": 0.19, "Si18": 0.18}, "mean_basin_volumes_Å3": {"Ge": 22.9, "Si": 19.9}}, "ground_state": {"method": "r²SCAN", "program": "our DFT code", "energy_above_hull_meV_per_atom": 8, "magnetic_order": "none"}, "notes_on_the_results": {"notes": ["The remaining notes are on the crystal's structure and ground state.", "At its size, the gap in r²SCAN is typically 20 to 40% too narrow, by our tests, and can be under half the real one."]}, "run_times": {"this_property": ["Our DFT code, r²SCAN single point with Bader charges (32 atoms, 72 k-points): 34 s on 16 vCPUs (AMD EPYC)."]}}